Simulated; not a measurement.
{"formula": "ZnTe", "space_group": "F-43m", "property": "vacancy", "of": {"defect": "Te vacancy", "charge": 0}, "method": {"name": "r²SCAN+rVV10 supercell, relaxed in a fixed cell", "program": "dft", "known_error": "In 25 pure metals the vacancy's energy was 0.3 eV from the measured one on average and up to 1.1 eV off, and five vacancies other than O's in compounds with a gap were 0.2 to 1.1 eV too low; no alloy or metallic compound was checked, and of magnetic compounds only two oxides, whose O vacancies were 0.3 and 0.9 eV too high."}, "notes": ["It is in a supercell of 64 atoms that repeats every 12.2 Å.", "In the compound the chemical potential of Te is at most its element's, and wherever it is lower, the vacancy costs less by as much.", "Only the neutral defect was calculated, though in a crystal with a gap a charged one may cost less.", "The values leave out spin–orbit coupling.", "The remaining notes are on the crystal's structure and ground state.", "The gap in r²SCAN+rVV10 is typically 20 to 30% too narrow, by our tests.", "With spin–orbit coupling a gap in r²SCAN+rVV10 is usually too narrow, so it needn't be nearer the real one than the gap without."], "values": {"formation_energy_with_its_atom_put_in_its_element_eV": 3.56, "the_same_with_no_atom_moved_eV": 4.44, "element_as": "trigonal Te (space group P3_121)", "change_of_net_moment_muB": 0.0}, "structure": {"cell": {"a": 6.082}, "sites": [["Zn", "4a", 0, 0, 0], ["Te", "4c", 0.25, 0.25, 0.25]], "relaxed_in": "r²SCAN+rVV10", "starting_structure": "a measured one from the Crystallography Open Database"}, "ground_state": {"method": "r²SCAN+rVV10", "program": "dft", "energy_above_hull_meV_per_atom": 0, "magnetic_order": "none"}, "notes_on_the_results": {"notes": ["Relaxing moves the nearest atoms: 4 Zn by between 0.76 Å inwards and 0.49 Å outwards. The only distance that shortens by 0.4 Å or more, to under 3.6 Å, is Zn–Zn, from 4.30 to 2.52 Å.", "The crystal's gap in r²SCAN+rVV10 is 1.83 eV, and the vacancy leaves no level deep in it, and no free electrons or holes. Its filled levels lie in the valence band or near it, so any electrons that it frees have gone there.", "A learned potential (PET-OMat) gave DFT its first guess. It also pushed the atoms around this vacancy to look for other minima, and the lowest that it reached in that way led DFT to the form that counts. Such a search can miss a still lower one. Also relaxed: the same site from its first guess, 0.43 eV higher (its largest move is Zn's 0.46 Å)."]}, "run_times": {"this_property": ["The learned potential PET-OMat, relaxations of a supercell with a vacancy (63 atoms, 1 defect position): 37 s on 16 vCPUs (AMD EPYC).", "r²SCAN+rVV10 relaxation in a fixed cell, 4 runs (4 k-points): from 83 s (63 atoms, 4 steps) to 3.1 min (64 atoms, 4 steps) on 16 vCPUs (AMD EPYC), summing to 8.7 min.", "r²SCAN+rVV10 single point, 7 runs (63 atoms): from 47 s to 5.5 min (both of those: 4 k-points, spin-polarised) on 16 vCPUs, summing to 17 min.", "r²SCAN+rVV10 single point, 3 runs: from 3 s (2 atoms, 128 k-points) to 3.0 min (63 atoms, 4 k-points) on 4 vCPUs (Intel Xeon), summing to 3.1 min.", "Together these used 7.2 vCPU-hours.", "Its runs, timed or not, include those on the perfect crystal, but not any shared ones behind its element's energy."]}}